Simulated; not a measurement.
{"formula": "AgMn(IO3)4", "space_group": "P-1", "property": "magnetic ground state among collinear orders", "method": {"name": "r²SCAN+rVV10", "program": "dft", "known_error": "On insulators without a U in our tests, it told rightly whether a magnet has a net moment or is an antiferromagnet in 124 of 135, missed measured ordered moments by 0.4 μB on average, and gave an order to 9 of 22 that really have none."}, "notes": ["The moments are spins alone, and a site's is that within a sphere whose radius is about 0.4 of its atom's shortest bond.", "A label such as O10 counts that element's sites, in the structure's order.", "The values with spin–orbit coupling rest on a further run, with no atom moved and the spins started along c. All the others leave it out.", "Without a U, the gap in r²SCAN+rVV10 of a compound with moments on an open d shell can be several times too narrow."], "caution": "Some of these results are doubtful; see the notes after them.", "values": {"magnetic_order": "antiferromagnetic", "kind_of_order_is_decided_in_this_method": true, "net_moment_μB_per_formula_unit": 0.0, "site_moments_μB": {"Mn": [3.25, -3.25], "O10": [0.04, -0.04]}, "with_spin_orbit": {"sizes_of_spin_moments_μB": {"Mn": 3.25}}, "without_it_on_the_same_k_points": {"sizes_of_spin_moments_μB": {"Mn": 3.25}}, "list_of_orders": [{"order": "the ground state's order (spins opposed in none of the Mn–Mn pairs at 4.94 Å, all at 5.48 Å, all at 6.53 Å and all at 7.59 Å)", "energy_meV_per_magnetic_atom": -2.6}, {"order": "spins opposed in none of the Mn–Mn pairs at 4.94 Å, all at 5.48 Å, none at 6.53 Å and all at 7.59 Å", "energy_meV_per_magnetic_atom": -2.5}, {"order": "spins opposed in none of the Mn–Mn pairs at 4.94 Å, all at 5.48 Å, all at 6.53 Å and none at 7.59 Å", "energy_meV_per_magnetic_atom": -2.4}, {"order": "spins opposed in none of the Mn–Mn pairs at 4.94 Å, all at 5.48 Å, none at 6.53 Å and none at 7.59 Å", "energy_meV_per_magnetic_atom": -2.4}, {"order": "spins opposed in all of the Mn–Mn pairs at 4.94 Å, all at 5.48 Å, all at 6.53 Å and none at 7.59 Å", "energy_meV_per_magnetic_atom": -2.3}, {"order": "parallel spins", "energy_meV_per_magnetic_atom": 0}]}, "structure": {"cell": {"a": 6.995, "b": 7.587, "c": 10.174, "alpha": 89.85, "beta": 103.12, "gamma": 100.5}, "sites": [["Ag", "2i", 0.1072, 0.1464, 0.4188], ["Mn", "2i", 0.4184, 0.0062, 0.7237], ["I", "2i", 0.1542, 0.3146, 0.7522], ["I", "2i", 0.2403, 0.7692, 0.0156], ["I", "2i", 0.2923, 0.2755, 0.1411], ["I", "2i", 0.3515, 0.6599, 0.4917], ["O", "2i", 0.0627, 0.2851, 0.1939], ["O", "2i", 0.1032, 0.7192, 0.238], ["O", "2i", 0.1152, 0.3892, 0.5795], ["O", "2i", 0.1594, 0.0791, 0.7013], ["O", "2i", 0.1832, 0.1528, 0.9809], ["O", "2i", 0.2185, 0.5301, 0.9922], ["O", "2i", 0.2667, 0.8118, 0.6002], ["O", "2i", 0.3343, 0.0753, 0.246], ["O", "2i", 0.3793, 0.831, 0.8865], ["O", "2i", 0.4573, 0.1737, 0.5562], ["O", "2i", 0.4667, 0.7875, 0.1579], ["O", "2i", 0.4743, 0.4312, 0.3734]], "relaxed_in": "r²SCAN+rVV10", "starting_structure": "a measured one from the Crystallography Open Database"}, "ground_state": {"method": "r²SCAN+rVV10", "program": "dft", "energy_above_hull_meV_per_atom": 6}, "notes_on_the_results": {"notes": ["By their coarse meshes of k-points, the list's energies can be several meV off.", "Spins are parallel out to 4.94 Å, and opposed in all of the Mn–Mn pairs at 5.48 Å and in all at 6.53 Å. The spins form (−1 1 1) layers 1.9 to 3.2 Å apart, two up and two down.", "This is the lowest state found from 16 collinear starts. The list's distances and energies, per Mn, are from rougher runs with fewer k-points, on the structure relaxed from parallel spins. With the full k-points, and relaxed only where that promised a gain, this state lies 2.6 meV per Mn below parallel spins. The list leaves out further states, from −2.2 up."]}}